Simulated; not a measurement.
{"material": "Na(110) on Ta₂O₅(100) (B-type pentoxide structure)", "family": "metal films on ceramics with which they would react", "design": {"metal": "Na(110)", "substrate": "Ta2O5(100)"}, "interface": "Na(110) on Ta₂O₅(100) (B-type pentoxide structure)", "metal_structure": "bcc", "model": "A clean film on a clean face, at 0 K. It is strained to a common cell with at least six of its atoms to a layer, and never to a smaller one or a multiple of that, even where the two lattices match, so it usually meets the face at many different sites. The work of adhesion is the work to part them, or twice the metal's surface energy if that is less. The contact angle follows from it by the Young–Dupré equation.", "method": "r²SCAN+rVV10 with PAW at 450 eV, in the DFT code. The learned potential PET-MAD searched for the face's reconstruction and the film's placing, and DFT relaxed the lowest that it found, with the ceramic's lower half held and the film's outer layers rigid. There is no dipole correction. Each material's crystal and surface energy, and an insulator's band edges, were calculated once beforehand, and aren't among this design's timed runs.", "check_against_measurements": {"summary": "This method failed its check. On 45 pairs that would react, changes in the work of adhesion were 1.3 J/m² from those of liquid drops, mostly read at second hand, where 0.45 was allowed and predicting none gives 0.94. Under half of the large changes had the right sign. The drops' works were divided by 0.78, for temperature. A real drop lies on the products of its reaction, while this film lies on the unreacted crystal. The angle was not scored, and the height and any barrier are unchecked.", "properties": {}}, "known_limit": "The work to part is the strained film's, while the metal's surface energy is the unstrained one. The contact angle, the cap on the work of adhesion and any interface energy therefore mix the two, and may be biased where the strain changes the film's area by over 5%, as it does in this cell. The size of that bias wasn't calculated.", "warnings": ["A barrier below about 1 eV may be no barrier at all, since r²SCAN's Fermi level stops near its own conduction edge, which lies up to 0.8 eV below HSE06's.", "There is no Hubbard U, and no spin unless the metal is a magnet, so electrons that pass to the oxide's cations are poorly described."], "caution": "Some of these results are doubtful; see the notes after them.", "work_of_adhesion_J_per_m2": 0.53, "work_to_part_J_per_m2": 1.02, "work_to_part_before_sides_relax_J_per_m2": 1.41, "work_to_part_by_PET_MAD_J_per_m2": 1.07, "given_back_as_sides_relax_J_per_m2": {"film": 0.08, "ceramic": 0.31}, "contact_angle_degrees": 0, "metal_surface_energy_J_per_m2": 0.26, "ceramic_surface_energy_mean_of_both_faces_J_per_m2": 1.26, "first_layer_above_highest_ceramic_atom_angstrom": 1.45, "first_layer_to_nearest_ceramic_atom": {"Na–O": {"least_angstrom": 2.28, "mean_angstrom": 2.3, "film_atoms": 6, "film_atoms_near_the_least": 6, "near_means_within_angstrom": 0.35}, "Na–Ta": {"least_angstrom": 3.25, "mean_angstrom": 3.28, "film_atoms": 6, "film_atoms_near_the_least": 6, "near_means_within_angstrom": 0.35}}, "in_the_top_angstrom_of_a_cell_of_the_bare_face": "4 O and 2 Ta", "area_angstrom2": 80.1, "film_principal_strains": [0.055, 0.0105], "angle_as_laid_between_film_shortest_in_plane_bond_and_face_shortest_repeat_degrees": 29.6, "k_mesh": [4, 3, 1], "electron_barrier_with_HSE06_edges_eV": 0.4, "ceramic_HSE06_gap_on_its_mesh_eV": 4.79, "barrier_range_over_the_middle_atoms_eV": 0.24, "barrier_definition": "The bulk's HSE06 conduction edge, lined up on the electrostatic potential at the slab's middle atoms, less the slab's r²SCAN+rVV10 Fermi level. The range is the span of those atoms' line-ups. That span is between single sites of a thin, relaxed slab, and isn't the mean's error. In 173 test designs the innermost atoms alone moved the mean by at most about 0.25 eV.", "bulk_HSE06_and_r2SCAN_edges_seconds_on_16_CPUs": 100, "crystals": ["Ta₂O₅ is indexed in C2/c, with a = 12.782 Å, b = 4.846 Å, c = 5.512 Å, β = 104.2°, as DFT relaxed it. It started from the Crystallography Open Database's entry 1528678, of Nb2O5, which PET-MAD relaxed first."], "structure_relaxed_by_PET_MAD": {"cell_angstrom": [[4.846, 5.512, 0.0], [-9.691, 5.512, 0.0], [0.0, 0.0, 32.932]], "elements": ["O", "O", "O", "O", "O", "O", "Ta", "Ta", "Ta", "Ta", "Ta", "Ta", "O", "O", "O", "O", "O", "O", "O", "O", "O", "O", "O", "O", "O", "O", "O", "O", "O", "O", "Ta", "Ta", "Ta", "Ta", "Ta", "Ta", "O", "O", "O", "O", "O", "O", "O", "O", "O", "O", "O", "O", "Ta", "Ta", "Ta", "Ta", "Ta", "Ta", "O", "O", "O", "O", "O", "O", "O", "O", "O", "O", "O", "O", "O", "O", "O", "O", "O", "O", "Ta", "Ta", "Ta", "Ta", "Ta", "Ta", "O", "O", "O", "O", "O", "O", "Na", "Na", "Na", "Na", "Na", "Na", "Na", "Na", "Na", "Na", "Na", "Na", "Na", "Na", "Na", "Na", "Na", "Na", "Na", "Na", "Na", "Na", "Na", "Na"], "positions_angstrom": [[-4.699, 5.942, 5.5], [0.146, 0.429, 5.5], [0.146, 5.942, 5.5], [-4.989, 3.185, 5.5], [-4.989, 8.697, 5.5], [-0.143, 3.185, 5.5], [-3.766, 9.945, 6.303], [1.08, 4.433, 6.303], [-3.766, 4.433, 6.303], [-1.078, 7.189, 6.302], [-5.924, 7.189, 6.302], [-1.078, 1.677, 6.302], [-2.555, 8.439, 6.341], [2.29, 2.927, 6.341], [-2.555, 2.927, 6.341], [-7.133, 5.682, 6.339], [2.558, 5.682, 6.339], [-2.287, 5.682, 6.339], [-4.359, 10.042, 8.094], [0.487, 4.53, 8.094], [-4.359, 4.53, 8.094], [-0.487, 7.285, 8.094], [-5.333, 7.285, 8.094], [-0.487, 1.773, 8.094], [-2.145, 9.157, 9.439], [2.701, 3.645, 9.439], [-2.145, 3.645, 9.439], [-2.701, 6.401, 9.439], [-7.547, 6.401, 9.439], [2.145, 6.401, 9.439], [-1.196, 7.629, 9.828], [-6.042, 7.629, 9.828], [-1.196, 2.117, 9.828], [-8.495, 4.873, 9.827], [1.196, 4.873, 9.827], [-3.649, 4.873, 9.827], [-0.35, 5.832, 10.637], [-5.196, 5.832, 10.637], [-0.35, 0.32, 10.637], [-4.496, 8.588, 10.637], [0.35, 3.076, 10.637], [-4.496, 3.076, 10.637], [-2.072, 7.514, 11.799], [-6.918, 7.513, 11.798], [-2.071, 2.002, 11.797], [-7.62, 4.759, 11.798], [2.071, 4.758, 11.796], [-2.774, 4.76, 11.797], [-1.2, 5.698, 12.502], [-6.046, 5.697, 12.503], [3.646, 5.696, 12.497], [-3.648, 8.454, 12.503], [1.196, 2.94, 12.501], [-3.649, 2.942, 12.499], [-5.128, 4.18, 12.995], [-5.129, 9.691, 12.994], [-0.282, 4.18, 12.994], [-4.565, 6.936, 12.991], [0.279, 1.424, 12.994], [0.281, 6.937, 12.991], [-2.93, 8.821, 14.332], [1.921, 3.316, 14.327], [-2.922, 3.318, 14.322], [-1.916, 6.066, 14.331], [-6.764, 6.068, 14.332], [2.92, 6.068, 14.322], [-4.693, 10.475, 16.176], [0.148, 4.955, 16.206], [-4.706, 4.954, 16.183], [-0.142, 7.715, 16.168], [-4.994, 7.712, 16.188], [-0.146, 2.204, 16.17], [-3.514, 8.93, 16.066], [1.34, 3.422, 16.061], [-3.512, 3.426, 16.054], [-1.327, 6.18, 16.065], [-6.181, 6.176, 16.067], [3.518, 6.178, 16.05], [-2.548, 7.443, 16.972], [-7.412, 7.435, 16.97], [-2.554, 1.929, 16.954], [-7.139, 4.682, 16.973], [2.57, 4.679, 16.962], [-2.297, 4.691, 16.965], [1.291, 6.008, 18.44], [8.387, 8.723, 18.487], [-1.216, 8.783, 18.432], [3.626, 8.772, 18.37], [-3.659, 11.487, 18.413], [1.274, 11.538, 18.472], [5.22, 8.275, 21.444], [3.336, 5.228, 21.535], [1.382, 9.262, 21.436], [-0.531, 6.251, 21.413], [-1.49, 11.684, 21.443], [-3.381, 8.488, 21.464], [2.345, 7.295, 24.456], [6.384, 9.133, 24.456], [-0.885, 9.133, 24.456], [3.153, 10.97, 24.456], [-4.116, 10.97, 24.456], [-0.078, 12.808, 24.456], [4.364, 8.214, 27.432], [3.557, 4.539, 27.432], [1.134, 10.052, 27.432], [0.326, 6.377, 27.432], [-2.097, 11.889, 27.432], [-2.904, 8.214, 27.432]]}, "structure_relaxed_by_DFT": {"cell_angstrom": [[4.846, 5.512, 0.0], [-9.691, 5.512, 0.0], [0.0, 0.0, 32.932]], "elements": ["O", "O", "O", "O", "O", "O", "Ta", "Ta", "Ta", "Ta", "Ta", "Ta", "O", "O", "O", "O", "O", "O", "O", "O", "O", "O", "O", "O", "O", "O", "O", "O", "O", "O", "Ta", "Ta", "Ta", "Ta", "Ta", "Ta", "O", "O", "O", "O", "O", "O", "O", "O", "O", "O", "O", "O", "Ta", "Ta", "Ta", "Ta", "Ta", "Ta", "O", "O", "O", "O", "O", "O", "O", "O", "O", "O", "O", "O", "O", "O", "O", "O", "O", "O", "Ta", "Ta", "Ta", "Ta", "Ta", "Ta", "O", "O", "O", "O", "O", "O", "Na", "Na", "Na", "Na", "Na", "Na", "Na", "Na", "Na", "Na", "Na", "Na", "Na", "Na", "Na", "Na", "Na", "Na", "Na", "Na", "Na", "Na", "Na", "Na"], "positions_angstrom": [[-4.699, 5.942, 5.5], [0.146, 0.429, 5.5], [0.146, 5.942, 5.5], [-4.989, 3.185, 5.5], [-4.989, 8.697, 5.5], [-0.143, 3.185, 5.5], [-3.766, 9.945, 6.303], [1.08, 4.433, 6.303], [-3.766, 4.433, 6.303], [-1.078, 7.189, 6.302], [-5.924, 7.189, 6.302], [-1.078, 1.677, 6.302], [-2.555, 8.439, 6.341], [2.29, 2.927, 6.341], [-2.555, 2.927, 6.341], [-7.133, 5.682, 6.339], [2.558, 5.682, 6.339], [-2.287, 5.682, 6.339], [-4.359, 10.042, 8.094], [0.487, 4.53, 8.094], [-4.359, 4.53, 8.094], [-0.487, 7.285, 8.094], [-5.333, 7.285, 8.094], [-0.487, 1.773, 8.094], [-2.145, 9.157, 9.439], [2.701, 3.645, 9.439], [-2.145, 3.645, 9.439], [-2.701, 6.401, 9.439], [-7.547, 6.401, 9.439], [2.145, 6.401, 9.439], [-1.196, 7.629, 9.828], [-6.042, 7.629, 9.828], [-1.196, 2.117, 9.828], [-8.495, 4.873, 9.827], [1.196, 4.873, 9.827], [-3.649, 4.873, 9.827], [-0.35, 5.832, 10.637], [-5.196, 5.832, 10.637], [-0.35, 0.32, 10.637], [-4.496, 8.588, 10.637], [0.35, 3.076, 10.637], [-4.496, 3.076, 10.637], [-2.076, 7.548, 11.743], [-6.923, 7.547, 11.742], [-2.076, 2.035, 11.74], [-7.616, 4.791, 11.743], [2.075, 4.79, 11.74], [-2.77, 4.792, 11.742], [-1.215, 5.76, 12.53], [-6.061, 5.76, 12.53], [3.63, 5.758, 12.525], [-3.629, 8.517, 12.53], [1.214, 3.002, 12.527], [-3.63, 3.004, 12.526], [-5.106, 4.235, 12.971], [-5.107, 9.746, 12.971], [-0.259, 4.236, 12.972], [-4.586, 6.991, 12.971], [0.258, 1.478, 12.972], [0.261, 6.991, 12.971], [-2.908, 8.816, 14.336], [1.946, 3.312, 14.326], [-2.894, 3.308, 14.323], [-1.935, 6.064, 14.335], [-6.789, 6.068, 14.331], [2.895, 6.061, 14.323], [-4.673, 10.496, 16.154], [0.164, 4.974, 16.182], [-4.686, 4.973, 16.128], [-0.157, 7.734, 16.157], [-5.011, 7.733, 16.173], [-0.163, 2.223, 16.137], [-3.515, 8.928, 16.073], [1.338, 3.417, 16.062], [-3.511, 3.422, 16.057], [-1.328, 6.178, 16.073], [-6.179, 6.172, 16.069], [3.517, 6.174, 16.053], [-2.56, 7.44, 16.987], [-7.428, 7.43, 16.979], [-2.56, 1.924, 16.968], [-7.119, 4.678, 16.984], [2.584, 4.673, 16.973], [-2.29, 4.687, 16.979], [1.293, 5.99, 18.419], [8.374, 8.7, 18.476], [-1.22, 8.767, 18.442], [3.619, 8.758, 18.384], [-3.639, 11.464, 18.42], [1.294, 11.529, 18.485], [5.126, 8.184, 21.394], [3.288, 5.123, 21.47], [1.404, 9.394, 21.432], [-0.429, 6.305, 21.359], [-1.475, 11.691, 21.375], [-3.391, 8.522, 21.402], [2.353, 7.301, 24.412], [6.391, 9.138, 24.412], [-0.878, 9.138, 24.412], [3.16, 10.976, 24.412], [-4.108, 10.976, 24.412], [-0.07, 12.813, 24.412], [4.372, 8.22, 27.389], [3.564, 4.545, 27.389], [1.141, 10.057, 27.389], [0.334, 6.382, 27.389], [-2.089, 11.895, 27.389], [-2.897, 8.22, 27.389]]}, "work_of_adhesion_is_capped": "The calculated work to part is larger than the metal's own work of cohesion, so the work of adhesion is the latter. The work to part is the interface's, and a margin of under about 0.1 J/m² doesn't settle which would break first.", "notes_on_the_results": {"warnings": ["The first layer's atoms have moved sideways against one another by 1.3 Å in rms, so that layer has turned or rearranged under the rest of the film, and the results are for that structure. In PET-MAD this placing takes 1.07 J/m² to part, against a median of 1.07 for all 16.", "By PET-MAD's energies of known phases, these two would react, by 0.29 eV an atom. This is their contact before any new phase has grown."]}, "run_times": ["search of a film's placings with PET-MAD (108 atoms): 146 s on 16 vCPUs (AMD EPYC).", "r²SCAN+rVV10 relaxation of a slab, 5 runs (24 to 108 atoms): 18 to 303 s each on 16 vCPUs (AMD EPYC, Intel Xeon).", "r²SCAN+rVV10 levels of a slab (108 atoms): 74 s on 16 vCPUs (AMD EPYC)."]}